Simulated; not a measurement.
{"formula": "WPd2Pt3", "space_group": "Cmmm", "property": "orbital make-up of the electronic states", "method": {"name": "r²SCAN, with Löwdin's projections of the states", "program": "our DFT code", "known_error": "In our tests on 61 crystals, our DFT code and VASP agreed within 0.05 eV on a centre and 1 point on a share nine times in ten, but another choice of orbitals often changes a share by 10 to 60% of itself, and typically moves a centre by 0.1 eV, or by 0.3 for an early metal's d and 0.7 for a metal's p."}, "notes": ["Our DFT code projects the states on free atoms' orbitals, made orthogonal by Löwdin's method, and our own script averages over energy, so counts and shares are approximate.", "A shell's centre is the mean energy of the middle 80% of its filled states, over all its element's atoms, and its marks are the means around their 10% and 90% points. Its count includes its share of the bonds, so a formally empty shell has one too.", "Energies are from the Fermi level, and states are counted down to −12 eV, or −17 for W 5d. A shell may have gaps between its marks, so its centre is a mean and needn't be a level. Weight in a distant band can pull a mark far out, and the centre too.", "Densities of states are of both spins, and are converged to about 5%, except beside narrow peaks and in dips. Those at the Fermi level are averaged over about 0.1 eV, so beside a steep edge they take in its tail.", "The rest of the states lies in shells that aren't named, such as most elements' outer s, or in no orbital, as between the atoms. Most metals' empty p shells aren't projected on, so their neighbours' counts and shares take in part of that weight.", "These states are calculated without spin–orbit coupling, which would split Pt 5d and W 5d."], "values": {"filled_shells": {"W 5d": {"electrons_per_atom": 4.7, "centre_eV": -3.82, "lower_mark_eV": -6.5, "upper_mark_eV": -0.6}, "Pd 4d": {"electrons_per_atom": 9.2, "centre_eV": -3.29, "lower_mark_eV": -5.8, "upper_mark_eV": -1.0}, "Pt 5d": {"electrons_per_atom": 8.9, "centre_eV": -3.81, "lower_mark_eV": -6.2, "upper_mark_eV": -1.1}}, "states_at_the_fermi_level_per_eV_per_atom": 0.59, "mean_states_per_eV_per_atom_in_ranges_from_the_fermi_level": {"−1.5 to 0 eV": 0.84, "−0.3 to 0 eV": 0.83, "0 to 0.3 eV": 0.56, "0 to 1.5 eV": 0.79}, "shares_at_the_fermi_level_percent": {"Pt 5d": 35, "W 5d": 28, "Pd 4d": 24, "the rest": 13}, "states_at_the_fermi_level_per_eV_per_atom_of_its_element": {"W 5d": 1.0, "Pd 4d": 0.42, "Pt 5d": 0.41}}, "structure": {"cell": {"a": 3.936, "b": 11.665, "c": 3.945}, "sites": [["W", "2a", 0, 0, 0], ["Pd", "4i", 0, 0.3402, 0], ["Pt", "2c", 0.5, 0, 0.5], ["Pt", "4j", 0, 0.1629, 0.5]], "relaxed_in": "r²SCAN", "starting_structure": "a calculated one from the Alexandria database"}, "ground_state": {"method": "r²SCAN", "program": "our DFT code", "energy_above_hull_meV_per_atom": 26, "magnetic_order": "none"}, "notes_on_the_results": {"notes": ["Within 1.5 eV of the Fermi level the density of states, per eV and atom and averaged over about 0.1 eV, is highest (1.16) at the lower end of that range. Within 1.5 eV of the Fermi level it is lowest (0.53) at +0.10 eV."]}, "run_times": {"this_property": ["Our DFT code, r²SCAN single point with density of states (6 atoms, 900 k-points, 5,508-point k-mesh for the density of states): 25 s on 16 vCPUs (AMD EPYC)."]}}